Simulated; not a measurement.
{"formula": "Ag5BiTe6", "space_group": "C2/m", "property": "band gap", "method": {"name": "HSE06, without phonons or spin–orbit coupling", "program": "dft", "known_error": "In our tests HSE06 closed several narrow gaps, of up to 0.3 eV, and an optical one of 0.75 eV. A zero can also be false where the real crystal has a lower symmetry."}, "notes": ["The calculation keeps the crystal's symmetry, so it could miss a gap that needs orbitals or charges to order, or atoms to pair."], "structure": {"cell": {"a": 7.228, "b": 12.516, "c": 7.244, "beta": 109.66}, "sites": [["Ag", "2a", 0, 0, 0], ["Ag", "4g", 0, 0.3446, 0], ["Ag", "4h", 0, 0.1694, 0.5], ["Bi", "2d", 0, 0.5, 0.5], ["Te", "4i", 0.2301, 0, 0.7487], ["Te", "8j", 0.2551, 0.3254, 0.7634]], "relaxed_in": "r²SCAN+rVV10", "starting_structure": "a calculated one from the Alexandria database"}, "values": {"band_gap_eV": 0.0, "band_gap_with_spin_orbit_eV": null}, "ground_state": {"method": "r²SCAN+rVV10", "program": "dft", "energy_above_hull_meV_per_atom": 47, "band_gap_eV": 0.0, "band_gap_with_spin_orbit_eV": 0.0, "magnetic_order": "none"}, "notes_on_the_results": {"notes": ["HSE06 with spin–orbit coupling wasn't run, since so plain a metal would have no gap with it either."]}, "run_times": {"this_property": ["HSE06 single point with band energies (12 atoms, 60 k-points, bands at 13 k-points): 85 s on 16 vCPUs (Intel Xeon).", "HSE06 single point (12 atoms, 60 k-points): 63 s on 16 vCPUs (Intel Xeon).", "Together these used 39 vCPU-minutes."]}}